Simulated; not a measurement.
{"formula": "Li5CoCl8", "space_group": "Cmmm", "property": "refractive index and optical absorption", "method": {"name": "r²SCAN+U by independent particles, moved to HSE06's gap, without excitons, local fields, phonons or spin–orbit coupling", "program": "dft"}, "notes": ["The onsets share the error of HSE06's gap. In our tests on eight compounds of Cr, Fe, Co or Ni without moments, HSE06's gap was always wider than the measured one, by 0.5 to 2.3 eV, about as much as it lay above plain r²SCAN's.", "Coordinates of k are in the reciprocal axes of the conventional cell.", "The remaining notes are on the crystal's structure and ground state.", "In a compound of low-spin Fe, Co or Ni without moments, the gap in r²SCAN+U can be too wide as well as too narrow."], "caution": "Some of these results are doubtful; see the notes after them.", "values": {"refractive_index_at_long_wavelengths": 1.83, "electronic_permittivity": 3.34, "refractive_index_at_589_nm": 1.88, "refractive_index_at_589_nm_by_polarisation": {"along a": 1.88, "along b": 1.88, "along c": 1.89}, "birefringence_at_long_wavelengths": 0.012, "birefringence_at_589_nm": 0.016, "abbe_number": 18, "onset_of_direct_absorption_at_1_per_μm_eV": 3.78, "onset_above_band_gap_eV": 0.15, "onset_of_direct_absorption_at_10_per_μm_eV": 3.85, "direct_absorption_at_589_nm_per_μm": 0, "efficiency_of_an_ideal_solar_cell_0.5_μm_thick_by_direct_absorption_percent": 0.3}, "structure": {"cell": {"a": 7.198, "b": 10.027, "c": 7.168}, "sites": [["Li", "2a", 0, 0, 0], ["Li", "8m", 0.25, 0.25, 0.2356], ["Co", "2d", 0, 0, 0.5], ["Cl", "4i", 0, 0.2535, 0], ["Cl", "4j", 0, 0.2263, 0.5], ["Cl", "8o", 0.2238, 0, 0.2762]], "relaxed_in": "r²SCAN+U (U = 2.3 eV on Co)", "starting_structure": "a calculated one, made by putting other elements into a structure from the Materials Project or the Crystallography Open Database and relaxing it with the learned potential PET-OMat"}, "ground_state": {"method": "r²SCAN+U", "program": "dft", "energy_above_hull_meV_per_atom": 29, "magnetic_order": "none"}, "notes_on_the_results": {"notes": ["The shift to HSE06's gap, of 1.10 eV, is probably set by d or f levels. It would then be false for the other transitions, and this spectrum far from the real one.", "Every transition is moved up by 1.10 eV, which makes the least direct gap 3.78 eV, as in HSE06. The band gap in HSE06 is 3.63 eV, and without phonons nothing is absorbed between the two.", "The transition across r²SCAN+U's least direct gap, at a point near k = (0, 0.67, 0), is forbidden or nearly so: its Kane energy 2|p|²/m is under 0.01 eV. No transition at that point up to 3.0 eV higher has a mean Kane energy of 1 eV. But absorption is strong just above that gap, so the transition across the least direct gap doesn't describe the edge.", "The polarisations' onsets lie close together: their spread, from where one reaches 1 per μm to where all do, is 0.01 eV.", "Up to 11 eV, the mean ε₂, smoothed by 0.1 eV, has peaks of 3.5 at 4.0 eV, 2.3 at 5.2 eV and 2.6 at 6.6 eV.", "If this gap lies between the filled and the empty d levels of Co, HSE06 may overstate it, since in pyrite it sets such levels over 1 eV farther apart than GW does (Zhang and Jiang, 2021, Front. Chem. 9, 747972). The onsets would then be too high, and the index too low."], "on_the_method": {"known_error": "In our test on pyrite, in which so large a shift was set by d levels, this method put the edge of absorption over 1 eV too high."}}, "run_times": {"this_property": ["HSE06 single point with band energies (14 atoms, 48 k-points, bands at 8 k-points): 23 s on 16 vCPUs (Intel Xeon).", "r²SCAN+U single point with independent-particle optics (14 atoms, 144 k-points, 36-point k-mesh for the optics, 101 bands, k·p interpolation between the k-points): 2.3 min on 4 vCPUs (Intel Xeon).", "r²SCAN+U single point with independent-particle optics (14 atoms, 144 k-points, 1 k-point for the optics, 30 empty bands): 28 s on 4 vCPUs (Intel Xeon).", "Together these used 17 vCPU-minutes."]}}